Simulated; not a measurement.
{"formula": "Sb2S3", "space_group": "C2/m", "property": "point defect", "of": {"defect": "Mg on Sb's site", "site": ["Sb", "4i", 0.1284, 0, 0.4894]}, "method": {"name": "HSE06 supercell at one k-point, with the atoms held where r²SCAN+rVV10 left them after a search in PBEsol, and corrected for its size", "program": "VASP 6.6.1, with our DFT code for the band gap and the permittivities, and pydefect 0.10.1 for the correction"}, "notes": ["This Mg has no valence electron left to give once the defect's charge is −1, so at +1 the further holes are on the host's atoms. Only the nearest neighbours are listed, so longer bonds may be left out.", "The remaining notes are on the crystal's structure and ground state.", "The gap in r²SCAN+rVV10 is typically 20 to 30% too narrow, by our tests."], "caution": "Some of these results are doubtful; see the notes after them.", "structure": {"cell": {"a": 13.762, "b": 3.805, "c": 11.176, "beta": 80.95}, "sites": [["Sb", "4i", 0.1284, 0, 0.4894], ["Sb", "4i", 0.2847, 0, 0.8319], ["S", "4i", 0.1342, 0, 1.0729], ["S", "4i", 0.2925, 0, 0.3682], ["S", "4i", 0.4263, 0, 0.6556]], "relaxed_in": "r²SCAN+rVV10", "starting_structure": "a guess, made by putting other elements into a known structure and scaling its cell"}, "values": {"host_band_gap_eV": 1.61, "stable_charges": [1, -1], "transition_levels": [{"charges": "+1/-1", "above_valence_band_eV": 0.22, "below_conduction_band_eV": 1.39}]}, "ground_state": {"method": "r²SCAN+rVV10", "program": "our DFT code", "energy_above_hull_meV_per_atom": 50, "magnetic_order": "none"}, "notes_on_the_results": {"notes": ["Charges from +1 to −1 were calculated, in a supercell of 50 atoms whose images lie 11.2 Å apart. There, at one mean-value k-point, away from Γ, VASP relaxed nine defect structures with PBEsol, and then, with r²SCAN+rVV10, the best at each charge that the defect held. A relaxation stops, often at its first step in the second functional, once it is predicted to gain under 4 meV more in the first or 8 meV in the second, and that gain is counted. One that runs out of steps may have up to 50 meV left. The size correction (after Kumagai and Oba) uses a static permittivity of 9 to 70 by axis. Of two sites it is on the one that is lowest at a charge of −1, by 0.20 eV in PBEsol. Its other charges were started only there, and on another site its levels may differ.", "VASP then ran HSE06 on two of the defect's structures and on the perfect cell, with the atoms held. Those are the states that were stable in r²SCAN or might become so, and the hybrid hasn't tested any other charge. The valence-band top is the perfect cell's highest level, moved by r²SCAN's step from its k-point to the true top, and the gap of 1.6 eV is HSE06's by our DFT code. These values leave out spin–orbit coupling, which narrows the ground state's gap by 0.04 eV.", "As the Fermi level rises through the gap, the defect's charge goes from +1 to −1. (+1/−1) lies 0.22 eV above the valence-band top and 1.39 eV below the conduction-band bottom. It takes more than one electron at once (negative U), and there the charge 0 lies 0.21 eV higher by a hydrogen-like estimate.", "Counting from the valence-band top, the study from r²SCAN+rVV10's energies, in the same gap, has (+1/−1) at 0.11 eV.", "At a charge of −1, it has 5 S at 2.44 to 2.59 Å, where Sb had 5 S at 2.44 to 2.81 Å, and lies 0.4 Å off the site. At a charge of +1, it has 5 S at 2.45 to 2.78 Å, where Sb had 5 S at 2.44 to 2.81 Å, and lies 0.6 Å off the site, and 2 S atoms have moved 0.7 to 0.8 Å off their sites, and two S have formed a bond of 2.10 Å.", "The remaining notes are on the crystal's structure and ground state.", "The crystal's relaxation moved far from the starting structure.", "Started from a learned potential's guess instead, DFT relaxes the crystal into another form, with space group C2/m and 26.08 Å³ per atom, which is 12 meV per atom lower.", "The crystal lies 50 meV per atom above another structure of this formula, one from the Materials Project in space group Pnma."], "on_the_method": {"known_error": "Only two deep acceptors' levels were checked, which were 0.06 and 0.13 eV deeper than measured."}}, "run_times": {"this_property": ["Our DFT code, r²SCAN single point, 2 runs (10 atoms): 7 s (36 k-points) and 14 s (144 k-points) on 4 vCPUs (AMD EPYC).", "Our DFT code, r²SCAN single point with band energies (10 atoms, 36 k-points, bands at 98 k-points): 6 s on 16 vCPUs (AMD EPYC).", "Our DFT code, r²SCAN single point with band energies, 2 runs (10 atoms, 36 k-points): 9 s (bands at 15 k-points) and 12 s (bands at 31 k-points) on 4 vCPUs (AMD EPYC).", "Our DFT code, HSE06 single point with band energies (10 atoms, 60 k-points, bands at 3 k-points): 2.5 min on 16 vCPUs (AMD EPYC).", "Our DFT code, r²SCAN single point with band energies (10 atoms, 96 k-points, bands at 4 k-points): 12 s on 4 vCPUs (Intel Xeon).", "Our DFT code, r²SCAN DFPT Γ-point phonons, permittivity and Born charges with their ground state (10 atoms, 96 k-points, further k-points of its own for the field's response): 47 s on 16 vCPUs (AMD EPYC).", "Our DFT code, r²SCAN DFPT Γ-point phonons with their ground state (10 atoms, 405 k-points): 82 s on 16 vCPUs (AMD EPYC).", "pydefect, finite-size charge corrections, 10 runs: 2 to 3 s each on 4 vCPUs (AMD EPYC), summing to 25 s.", "Its runs, timed or not, include those on the perfect crystal, and the semilocal search for the defect's structures."]}}